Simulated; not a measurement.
{"formula": "Tl6CdI2Br6", "space_group": "Fm-3m", "property": "spin–orbit splittings at the band edges", "method": {"name": "r²SCAN with spin–orbit coupling", "program": "dft", "known_error": "In our tests on 11 semiconductors with no atom heavier than tellurium, r²SCAN's split-off energies were typically 5% under the measured ones (in Carrier and Wei, arXiv:cond-mat/0403409), while its gaps are usually too narrow, and its spin splittings have had only one test against measurement (Sakano et al., arXiv:1205.3005)."}, "notes": ["The bands, and so the gap, were made self-consistent with spin–orbit coupling, with no atom moved.", "The crystal has an inversion, which with time reversal keeps every level twofold, so no band's spins are split.", "The ground state's gap with the coupling is from another run, whose band edges were sought in another way.", "The remaining notes are on the crystal's structure and ground state.", "Without spin–orbit coupling, the gap in r²SCAN+rVV10 of a halide of Tl or Pb is typically about 10% too narrow.", "With spin–orbit coupling a gap in r²SCAN+rVV10 is usually too narrow, so it needn't be nearer the real one than the gap without."], "values": {"r²SCAN_gap_without_the_coupling_eV": 2.74, "r²SCAN_gap_with_the_coupling_eV": 2.16, "valence_top_at": "Γ", "conduction_bottom_at": "Γ", "valence_split_off_energy_eV": 0.36, "valence_spin_splitting_meV": 0, "valence_spin_splitting_coefficient_α_eV_Å": 0, "conduction_spin_splitting_meV": 0, "conduction_spin_splitting_coefficient_α_eV_Å": 0}, "structure": {"cell": {"a": 13.351}, "sites": [["Tl", "24d", 0, 0.25, 0.25], ["Cd", "4a", 0, 0, 0], ["I", "8c", 0.25, 0.25, 0.25], ["Br", "24e", 0.2115, 0, 0]], "relaxed_in": "r²SCAN+rVV10", "starting_structure": "a calculated one, made by putting other elements into a structure from the Materials Project or the Crystallography Open Database and relaxing it with the learned potential PET-OMat"}, "ground_state": {"method": "r²SCAN+rVV10", "program": "dft", "energy_above_hull_meV_per_atom": 73, "magnetic_order": "none"}, "notes_on_the_results": {"notes": ["Without the coupling, the valence edge at Γ is a threefold level. With it, the edge there is fourfold, counting spins, and a twofold level lies 362 meV lower, which is the split-off energy.", "Without the coupling, the conduction edge at Γ is a threefold level. With it, the second pair of levels there lies under 1 meV higher than the first, and the third 251 meV higher. The closest fit to one threefold level has a split-off energy of 251 meV, with the reverse of the coupling's sign in p orbitals. That doesn't count as a value, since without the coupling another level lies only 121 meV beyond it, and may be among those pairs."]}, "run_times": {"this_property": ["r²SCAN single point, 2 runs (15 atoms): 14 s (16 k-points) and 22 s (4×4×4 k-mesh) on 4 vCPUs (Intel Xeon).", "r²SCAN single point with band energies, 2 runs (15 atoms, 16 k-points): 11 s (bands at 2 k-points) and 26 s (bands at 22 k-points) on 4 vCPUs (Intel Xeon).", "r²SCAN+SOC single point with band energies (15 atoms, 16 k-points, with a search for the band edges over many further k-points): 17 s on 16 vCPUs (Intel Xeon).", "Together these used 9.4 vCPU-minutes."]}}